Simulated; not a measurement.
{"formula": "OsSb2", "space_group": "Pnnm", "property": "lattice thermal conductivity", "of": {"temperature_K": 600}, "method": {"name": "the phonons' Boltzmann equation with three-phonon, four-phonon and isotope scattering, and wave-like tunnelling between branches, on forces from r²SCAN", "program": "The DFT code, phono3py 4.13 and FourPhonon 1.3, with our own scripts for the force constants", "known_error": "In our test of r²SCAN near 300 K on 44 crystals that are bonded in three dimensions, it lay typically 13% above single crystals' measured values and 50% above polycrystals', and one in ten was off by a factor of 2."}, "notes": ["The conductivity is a mean over directions, for the perfect lattice as it is at 0 K, whether or not that survives to this temperature.", "The force constants were fitted to the forces in 156 randomly displaced supercells, with Born charges found by perturbation theory with r²SCAN.", "The strongest bonds set the cubic forces' share, which says little of a loosely held atom.", "The carriers' medians are weighted by the heat that each mode carries, and that of the free path needn't be the product of the other two. These medians follow whichever modes still carry the heat, so more scattering can raise them.", "Branches are counted from the lowest at each wavevector.", "The phonons' mesh has 2,079 wavevectors, and a listed mode's share of the heat is that of all its equivalent wavevectors together. The modes nearest Γ also stand for the longer waves that the mesh misses, so their shares, and those of the lowest frequencies, depend on the mesh.", "Tunnelling between branches is in the conductivity, and is left out of the shares of the heat and of the medians.", "The grains' walls are taken to scatter every phonon. The values by axis within one grain include tunnelling.", "Wavevectors q are in the reciprocal axes of the conventional cell.", "The values leave out spin–orbit coupling."], "caution": "The crystal's structure or ground state is in some doubt; see the notes after the results.", "values": {"conductivity_W_per_m_K": 12, "conductivity_by_axis_W_per_m_K": {"a": 12, "b": 13, "c": 11}, "isotopically_pure_conductivity_W_per_m_K": 12, "conductivity_in_100_nm_grains_W_per_m_K": 8.0, "conductivity_by_axis_within_one_100_nm_grain_W_per_m_K": {"a": 7.6, "b": 8.6, "c": 8.0}, "frequency_below_which_heat_is_carried_in_100_nm_grains_cm-1": {"50%": 95, "90%": 165}, "percent_of_heat_by_the_lowest_three_branches_in_100_nm_grains": 51, "lattice_thermal_diffusivity_mm2_per_s": 6.4, "isochoric_heat_capacity_MJ_per_m3_K": 1.89, "heat_carriers": {"median_free_path_nm": 31, "median_speed_km_per_s": 2.3, "median_lifetime_ps": 14, "percent_of_heat_capacity_that_carries_half_the_heat": 4.1}, "frequency_below_which_heat_is_carried_cm-1": {"50%": 79, "90%": 156}, "percent_of_heat_by_frequency_cm-1": {"0 to 20": 5, "20 to 40": 16, "40 to 60": 15, "60 to 80": 16, "80 to 100": 13, "100 to 120": 11, "120 to 140": 8, "140 to 160": 8, "160 to 180": 5, "over 180": 3}, "percent_of_heat_by_branch": {"1": 23, "2": 17, "3": 23, "4": 9, "5": 4, "6": 3, "7 to 18": 21}, "modes_that_carry_the_most_heat": [{"branch": 3, "at": "q = (1/11, 0, 0)", "equivalent_wavevectors": 2, "frequency_cm-1": 25, "speed_km_per_s": 4.9, "lifetime_ps": 140, "percent_of_heat": 1.6}, {"branch": 3, "at": "q = (0, 1/9, 1/21)", "equivalent_wavevectors": 4, "frequency_cm-1": 34, "speed_km_per_s": 4.8, "lifetime_ps": 73, "percent_of_heat": 1.4}, {"branch": 2, "at": "q = (1/11, 1/9, 0)", "equivalent_wavevectors": 4, "frequency_cm-1": 23, "speed_km_per_s": 3.0, "lifetime_ps": 160, "percent_of_heat": 1.1}, {"branch": 3, "at": "q = (1/11, 1/9, 1/21)", "equivalent_wavevectors": 8, "frequency_cm-1": 45, "speed_km_per_s": 5.0, "lifetime_ps": 30, "percent_of_heat": 1.1}, {"branch": 3, "at": "q = (0, 1/9, 0)", "equivalent_wavevectors": 2, "frequency_cm-1": 30, "speed_km_per_s": 5.4, "lifetime_ps": 71, "percent_of_heat": 1.1}, {"branch": 1, "at": "q = (0, 0, 1/21)", "equivalent_wavevectors": 2, "frequency_cm-1": 12, "speed_km_per_s": 2.4, "lifetime_ps": 430, "percent_of_heat": 1.1}, {"branch": 1, "at": "q = (0, 1/9, 0)", "equivalent_wavevectors": 2, "frequency_cm-1": 13, "speed_km_per_s": 2.4, "lifetime_ps": 320, "percent_of_heat": 1.0}, {"branch": 1, "at": "q = (1/11, 1/9, 1/21)", "equivalent_wavevectors": 8, "frequency_cm-1": 24, "speed_km_per_s": 2.7, "lifetime_ps": 86, "percent_of_heat": 0.9}], "heat_capacity_weighted_anharmonic_linewidth_percent_of_frequency": 0.58, "cubic_forces_at_classical_thermal_displacements_percent_of_harmonic": 18, "four_phonon_percent_of_heat_carrying_phonons_scattering": 10, "tunnelling_percent_of_conductivity": 1}, "structure": {"cell": {"a": 5.967, "b": 6.723, "c": 3.243}, "sites": [["Os", "2a", 0, 0, 0], ["Sb", "4g", 0.1819, 0.3589, 0]], "relaxed_in": "r²SCAN", "starting_structure": "a measured one from the Crystallography Open Database"}, "ground_state": {"method": "r²SCAN", "program": "dft", "energy_above_hull_meV_per_atom": 0, "magnetic_order": "none"}, "notes_on_the_results": {"notes": ["The conductivity would be 16% higher without four-phonon scattering, and 1% lower in the relaxation-time approximation.", "Our own correction for the longest sound waves, which phono3py's mesh samples poorly, gives 7% of the conductivity.", "By the fitted force constants, the lowest optical mode at Γ is 98 cm⁻¹, moving the atoms mostly along c, with 74% of its kinetic energy on Sb and 26% on Os; and the lowest mode of the waves that double the cell, at q = (0, 1/2, 0), is 59 cm⁻¹, moving the atoms mostly along c, with 61% of its kinetic energy on Sb and 39% on Os. A mode can be low because its atoms are heavy, so these shares needn't show which atom is held most loosely.", "A separate calculation of its harmonic spectrum, by frozen waves, found no imaginary mode at its own wavevectors.", "The remaining notes are on the crystal's structure and ground state.", "Without spin–orbit coupling, a narrow gap in r²SCAN of a compound of Sb, Te, Hg or Tl can be too wide as well as too narrow."]}, "run_times": {"this_property": ["Drawing of randomly displaced supercells: 1 s on 4 vCPUs (Intel Xeon).", "r²SCAN single point, 146 runs: from 13 s (18 atoms, 18 k-points) to 36 s (30 atoms, 12 k-points) on 4 vCPUs (AMD EPYC), summing to 54 min.", "r²SCAN single point, 14 runs: from 8 s (30 atoms, 15 k-points) to 20 s (30 atoms, 3×3×3 k-mesh) on 16 vCPUs (AMD EPYC), summing to 2.9 min.", "r²SCAN DFPT permittivity and Born charges with their ground state (6 atoms, 168 k-points, 784-point k-mesh for the density and further k-points of its own for the field's response): 30 s on 16 vCPUs (AMD EPYC).", "phono3py and FourPhonon, phonon Boltzmann transport with three-phonon scattering and randomly sampled four-phonon processes, after a fit of force constants to given forces (6 atoms, 2,079 three-phonon q-points): 4.4 min on 16 vCPUs (AMD EPYC).", "Together these used 5.7 vCPU-hours."]}}